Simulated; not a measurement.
{"formula": "KHo(SO4)2·H2O", "space_group": "P2_1/c", "property": "refractive index and optical absorption", "method": {"name": "r²SCAN by independent particles, moved to HSE06's gap, without excitons, local fields, phonons or spin–orbit coupling", "program": "our DFT code", "known_error": "We have no test with 4f electrons held in the core, and in our tests on 54 other crystals with direct gaps over 1.2 eV, it missed the refractive index measured below the gap by 3% on average."}, "notes": ["The 4f electrons of Ho are held in the core, so every transition from or to them is missing, and the real crystal can absorb light below these onsets.", "The onsets share the error of HSE06's gap. In our tests on 19 crystals other than halides to which it gave over 6 eV, HSE06 missed the measured gap, mostly an edge of absorption, by 0.65 eV on average, and was usually too narrow.", "The remaining notes are on the crystal's structure and ground state.", "Ho is calculated as trivalent, with its 4f electrons held in the core, so their moment and levels are left out. Its PAW file is pslibrary's, regenerated with an added f projector that was set by agreement with VASP.", "The gap in r²SCAN is usually too narrow, but the 4f levels that are left out, above all Pr's and Tb's, can really lie inside a wide gap, and make the real one narrower still."], "structure": {"cell": {"a": 10.064, "b": 8.189, "c": 10.259, "beta": 119.15}, "sites": [["K", "4e", 0.2074, 0.1659, 0.1849], ["Ho", "4e", 0.2543, 0.641, 0.0399], ["H", "4e", 0.3202, 0.5172, 0.4777], ["H", "4e", 0.44, 0.5581, 0.6387], ["S", "4e", 0.0534, 0.6348, 0.1828], ["S", "4e", 0.4935, 0.2062, 0.5961], ["O", "4e", 0.0627, 0.7407, 0.5813], ["O", "4e", 0.084, 0.7093, 0.3251], ["O", "4e", 0.1014, 0.0638, 0.3861], ["O", "4e", 0.167, 0.5089, 0.202], ["O", "4e", 0.3355, 0.5821, 0.5634], ["O", "4e", 0.3764, 0.6178, 0.9024], ["O", "4e", 0.4002, 0.091, 0.629], ["O", "4e", 0.4022, 0.2102, 0.9546], ["O", "4e", 0.4441, 0.6745, 0.279]], "relaxed_in": "r²SCAN", "starting_structure": "a measured one from the Crystallography Open Database"}, "values": {"refractive_index_at_long_wavelengths": 1.6, "electronic_permittivity": 2.55, "refractive_index_at_589_nm": 1.61, "refractive_index_at_589_nm_by_polarisation": {"along b": 1.6, "at 41° from a": 1.61, "at 11° from c": 1.62}, "birefringence_at_long_wavelengths": 0.02, "birefringence_at_589_nm": 0.021, "abbe_number": 79, "onset_of_direct_absorption_at_1_per_μm_eV": 7.91, "onset_above_band_gap_eV": 0.28, "onset_of_direct_absorption_at_10_per_μm_eV": 8.69, "direct_absorption_at_589_nm_per_μm": 0, "efficiency_of_an_ideal_solar_cell_0.5_μm_thick_by_direct_absorption_percent": 0.0}, "measured": ["Measured: refractive index 1.594 (single crystal, at 591 nm, greatest principal value, 298 K).", "Measured: refractive index 1.579 (single crystal, at 488 nm, middle principal value, 298 K).", "Measured: refractive index 1.575 (single crystal, at 591 nm, middle principal value, 298 K).", "Measured: refractive index 1.552 (single crystal, at 591 nm, least principal value, 298 K).", "Measured: refractive index 1.554 (single crystal, at 488 nm, least principal value, 298 K)."], "ground_state": {"method": "r²SCAN", "program": "our DFT code", "energy_above_hull_meV_per_atom": 0, "magnetic_order_without_4f_moments": "none"}, "notes_on_the_results": {"notes": ["Every transition is moved up by 1.15 eV, which makes the least direct gap 7.63 eV, as in HSE06. That is also its band gap.", "The transition across r²SCAN's least direct gap, at Γ, is weak: its Kane energy 2|p|²/m is 0.02 eV, as a mean over polarisations. The first transition at that point whose mean Kane energy is 1 eV or more lies 1.35 eV higher.", "Some polarisation reaches 1 per μm at 7.90 eV, and at 8.07 eV all of them do, a spread of 0.17 eV. The first polarisation lies at 56° from c and the last at 21° from a, 84° apart.", "Up to 15 eV, the mean ε₂, smoothed by 0.1 eV, has a peak of 3.6 at 11.7 eV."]}, "run_times": {"this_property": ["Our DFT code, HSE06 single point with band energies (60 atoms, 8 k-points, bands at 4 k-points): 5.3 min on 32 vCPUs (AMD EPYC).", "Our DFT code, r²SCAN single point with independent-particle optics (60 atoms, 30 k-points, 371 bands, k·p interpolation between the k-points): 93 s on 16 vCPUs (AMD EPYC).", "Our DFT code, r²SCAN single point with independent-particle optics (60 atoms, 30 k-points, 1 k-point for the optics, 135 empty bands): 49 s on 16 vCPUs (AMD EPYC).", "Together these used 3.5 vCPU-hours."]}}